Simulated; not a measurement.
{"series": "Guests making the same hops into vacancies of amorphous W₃₉Si₂₃N₃₈, in which only the guest changes", "guest": "Li", "host": "amorphous W₃₉Si₂₃N₃₈", "what": "One Li atom on a site of W, hopping into a vacancy of that site's element beside it. A real glass needn't diffuse by vacancies, which can close up, above all when it's warm.", "method": "Plane-wave PAW DFT in our DFT code, in neutral cells at the host's own lattice, with a Gaussian smearing of 0.1 eV and no vibrational terms. r²SCAN relaxed the atoms to about 0.025 eV/Å, and ran climbing-image elastic bands to 0.06, at the one k-point (¼, ¼, ¼) and without the program's default test that a top has only one unstable direction. Its energies are single points with a search for lower electronic states, on a shifted 2×2×2 mesh, with a smooth cutoff centred on 510 eV, and are extrapolated to no smearing. PBEsol and RPBE have the same structures, scaled to the host's volume in that functional, with no relaxation or search of their own, so a very low barrier can come out negative. They start from r²SCAN's state, or for a foreign guest from V to Ni afresh, with a moment on it.", "search": "The learned potential PET-MAD-S 1.6 tried 24 random vacancies, each with up to three of its nearest like atoms. 21 stayed open at both ends of a hop with a barrier, and each took its easiest such hop. r²SCAN ran 12 of them for the host's own atom, and these are among those that it confirmed. So they aren't a fair sample of all its sites, and probably favour that atom over a guest. A guest starts from that atom's band. The potential also relaxed three bowed paths for it, and r²SCAN ran the lowest that went another way, if that was about as low. Other neighbours' hops, and the vacancy's way back round the guest, weren't tried.", "definitions": "The substitution energy is that of exchanging a host atom for the guest, with both elements as reservoirs. It and the binding count from any lower state to which the host relaxed once its atom was put back (host_settled_by_eV). A vacancy's formation energy is against its own element too. The binding is positive where the guest makes the vacancy cheaper to form. The barrier is the path's top over its start. The activation over the host's own atom is the guest's barrier, less that atom's on the same hop and less the binding. An element's reference is its crystal, relaxed in each functional: body-centred cubic Li; body-centred cubic W. A rate is (kT/h) exp(−barrier/kT), with that prefactor assumed, for a guest that is already at the start. It ignores the hop back, and so is no rate of diffusion. Neighbours lie within 0.45 Å of the sum of the two covalent radii. Charges and volumes are Bader's, and are null where the program warned of unstable basins at or beside the guest, and for Be, whose charges proved erratic. Moments are Hirshfeld's, and in a host that is otherwise no magnet a small one on the cell alone may be an artefact. atoms_near lists those within 3.6 Å of the guest, by their x, y and z from it in Å. band is at the one k-point, and gives each image's distance of the guest from its start in Å, and its energy in eV. Of the other bands, an unfinished one was usually stopped as too high, so its top is no saddle, and one to no well ends under 0.05 eV below its top. band's_warnings are the program's own codes. estimated_change_at_a_relaxed_volume_eV comes from the pressures and the bulk modulus, and isn't included in any value.", "lab_check": "This sort of host hasn't been checked. In metallic glasses, changes between guests in the main method's mean activation over the host's own atom missed those in measured activation energies of diffusion by 105% of their size.", "known_errors": "Sites differ, and one guest's barriers in one host scatter by a median 60% of their mean. A missed path leaves a barrier too high. Twice as many bowed paths from another seed moved 48 barriers by a mean of 0.000 eV (0.0% of their mean size). Going from the one k-point to the mesh moved 1309 barriers of voids and vacancies by a mean of 0.05 eV (5% of their mean size), and a 3×3×3 mesh then moved 16 voids' barriers by a mean of 0.02 eV (1% of their mean size). VASP's r²SCAN, on the same structures, differed from 23 barriers by a mean of 0.005 eV (0.5% of their mean size). The test of a top's order left 13 voids' barriers unchanged, 12 of them in metallic glasses. Three more, in trial cells of nitrides, gave no comparison, as the repeat found a lower start. No larger cell was tried.", "the_host": {"cells": "3 periodic cells with no surface, chosen from four or five for a low energy and no strong Bragg peak, though so small a cell can be partly ordered or demixed. Learned potentials quenched them from the melt (NEP89, under 1 GPa, at about 7 and 30 K/ps), with springs to keep hot anions from pairing. The learned PET-MAD-S 1.6 annealed each briefly and kept whichever of 330 or more local disturbances, swaps of unlike atoms among them, lowered it, and r²SCAN relaxed it to about zero stress. Such a glass can still settle further, and a deposited film can be more porous, less pure or crystalline.", "atoms_in_a_cell": {"N": 43, "Si": 26, "W": 43}, "in_r²SCAN_without_spin": {"density_g_cm3": 10.99, "one_cell's_rough_bulk_modulus_GPa": 190, "states_at_the_Fermi_level_per_eV_and_atom": 0.27, "mean_Bader_charges_e": {"N": -1.89, "Si": 1.61, "W": 0.91}}}, "over_the_hops": {"on_W_sites": {"substitution_energy_eV": {"count": 4, "mean": {"r²SCAN": -0.65, "PBEsol": -0.44, "RPBE": -0.64}, "r²SCAN's_range": [-1.88, 0.5], "r²SCAN's_standard_error": 0.61, "methods'_agreement_beyond_0.05_eV": {"on_each_member's_sign": {"agree": 4, "disagree": 0}, "on_each_pair's_order": {"agree": 6, "disagree": 0}}}, "binding_to_the_vacancy_eV": {"count": 4, "mean": {"r²SCAN": -0.06, "PBEsol": -0.18, "RPBE": -0.02}, "r²SCAN's_range": [-0.58, 0.88], "r²SCAN's_standard_error": 0.34, "methods'_agreement_beyond_0.05_eV": {"on_each_member's_sign": {"agree": 3, "disagree": 0, "too_close_to_tell": 1}, "on_each_pair's_order": {"agree": 5, "disagree": 0, "too_close_to_tell": 1}}}, "barrier_eV": {"count": 3, "mean": {"r²SCAN": 0.27, "PBEsol": 0.25, "RPBE": 0.23}, "r²SCAN's_range": [0.09, 0.44], "r²SCAN's_standard_error": 0.1, "methods'_agreement_beyond_0.05_eV": {"on_each_member's_sign": {"agree": 2, "disagree": 0, "too_close_to_tell": 1}, "on_each_pair's_order": {"agree": 3, "disagree": 0}}}, "activation_over_the_host's_own_atom_eV": {"count": 3, "mean": {"r²SCAN": -1.32, "PBEsol": -1.18, "RPBE": -1.2}, "r²SCAN's_range": [-1.92, -0.32], "r²SCAN's_standard_error": 0.5, "methods'_agreement_beyond_0.05_eV": {"on_each_member's_sign": {"agree": 3, "disagree": 0}, "on_each_pair's_order": {"agree": 3, "disagree": 0}}}}}, "hops": [{"hop": 1, "cell": 1, "between_sites_of": "W", "barrier_eV": {"r²SCAN": 0.44, "PBEsol": 0.41, "RPBE": 0.36}, "end_over_start_eV": {"r²SCAN": 0.17, "PBEsol": 0.13, "RPBE": 0.13}, "substitution_energy_eV": {"r²SCAN": -1.88, "PBEsol": -1.58, "RPBE": -1.75}, "binding_to_the_vacancy_eV": {"r²SCAN": -0.58, "PBEsol": -0.87, "RPBE": -0.53}, "activation_over_the_host's_own_atom_eV": {"r²SCAN": -0.32, "PBEsol": -0.14, "RPBE": -0.27}, "barrier_of_the_host's_own_atom_eV": {"r²SCAN": 1.34, "PBEsol": 1.42, "RPBE": 1.16}, "vacancy's_formation_energy_with_no_guest_eV": {"PBEsol": 0.91, "RPBE": 0.62}, "log10_of_the_hop's_rate_per_s": {"100 °C": {"r²SCAN": 6.9, "PBEsol": 7.4, "RPBE": 8.0, "spread": 1.1}, "400 °C": {"r²SCAN": 9.8, "PBEsol": 10.1, "RPBE": 10.5, "spread": 0.7}}, "host_settled_by_eV": {"r²SCAN": 0.02}, "in_r²SCAN": {"with_no_vacancy": {"distance_from_the_site_Å": 0.9, "neighbours": {"N": {"count": 2, "shortest_Å": 1.91, "mean_Å": 2.02}, "Si": {"count": 2, "shortest_Å": 2.61, "mean_Å": 2.61}, "W": {"count": 7, "shortest_Å": 3.1, "mean_Å": 3.21}}, "charge_e": 0.88, "volume_Å³": 3.3, "moment_μB": 0.0}, "at_the_start": {"neighbours": {"N": {"count": 2, "shortest_Å": 1.96, "mean_Å": 2.07}, "Si": {"count": 2, "shortest_Å": 2.59, "mean_Å": 2.6}, "W": {"count": 4, "shortest_Å": 2.92, "mean_Å": 3.13}}, "charge_e": 0.88, "volume_Å³": 3.4, "moment_μB": 0.0, "atoms_near": "N 0.40 -1.91 -0.05; N -0.99 -0.13 -1.94; Si 1.92 1.42 1.00; Si -0.85 1.64 -1.83; N -1.96 1.43 1.37; W -0.43 -2.27 1.79; W 1.59 -0.39 2.63; Si -2.50 -0.91 -1.68; W -2.61 -0.40 1.87; W 0.88 3.07 -0.66; N -3.22 -0.59 -0.21; W -0.23 -3.20 -1.12; Si -0.25 -1.02 -3.33; W 3.48 -0.59 0.31"}, "at_the_top": {"neighbours": {"N": {"count": 1, "shortest_Å": 1.87, "mean_Å": 1.87}, "Si": {"count": 1, "shortest_Å": 2.39, "mean_Å": 2.39}, "W": {"count": 6, "shortest_Å": 2.75, "mean_Å": 2.96}}, "charge_e": 0.86, "volume_Å³": 3.3, "moment_μB": 0.0, "atoms_near": "N -1.84 0.33 0.01; Si 2.34 0.20 -0.44; N 0.82 -0.14 2.47; W 1.91 -1.54 1.25; W -1.86 1.90 -0.98; W -2.38 -1.55 0.50; W -0.57 -1.71 2.36; W 1.16 1.90 -2.03; Si 0.14 3.14 -0.20; Si -0.57 0.42 -3.08; W -2.63 0.96 1.77; W -0.17 -3.37 0.36; N 0.63 -3.03 -1.44"}, "moving_most_across_the_top": "the guest", "at_the_end": {"neighbours": {"N": {"count": 2, "shortest_Å": 2.0, "mean_Å": 2.02}, "Si": {"count": 2, "shortest_Å": 2.47, "mean_Å": 2.58}, "W": {"count": 10, "shortest_Å": 2.85, "mean_Å": 3.07}}, "charge_e": 0.86, "volume_Å³": 3.0, "moment_μB": 0.0}, "jump_Å": 2.8, "neighbours_left_behind": 4, "other_atoms_that_moved_over_1_Å": [], "band": [[0.0, 0.0], [0.5, 0.05], [0.9, 0.16], [1.4, 0.34], [1.8, 0.43], [2.3, 0.3], [2.8, 0.16]], "moved_with_spin": false, "rise_in_the_cell's_pressure_from_start_to_top_GPa": 0.38, "estimated_change_at_a_relaxed_volume_eV": {"barrier": 0.0}}}, {"hop": 2, "cell": 1, "between_sites_of": "W", "no_barrier": "The guest hardly rests at its start, as its path rises by under 0.05 eV, on the band or in the single points.", "substitution_energy_eV": {"r²SCAN": -1.49, "PBEsol": -1.24, "RPBE": -1.47}, "binding_to_the_vacancy_eV": {"r²SCAN": -0.55, "PBEsol": -0.57, "RPBE": -0.45}, "barrier_of_the_host's_own_atom_eV": {"r²SCAN": 1.41, "PBEsol": 1.29, "RPBE": 1.21}, "in_r²SCAN": {"with_no_vacancy": {"distance_from_the_site_Å": 0.7, "neighbours": {"N": {"count": 2, "shortest_Å": 1.97, "mean_Å": 2.0}, "Si": {"count": 2, "shortest_Å": 2.72, "mean_Å": 2.78}, "W": {"count": 4, "shortest_Å": 2.81, "mean_Å": 2.95}}, "charge_e": 0.88, "volume_Å³": 3.4, "moment_μB": 0.0}, "at_the_start": {"neighbours": {"N": {"count": 3, "shortest_Å": 1.88, "mean_Å": 2.08}, "Si": {"count": 2, "shortest_Å": 2.57, "mean_Å": 2.59}, "W": {"count": 2, "shortest_Å": 2.8, "mean_Å": 2.9}}, "charge_e": 0.87, "volume_Å³": 3.2, "moment_μB": 0.0}}}, {"hop": 3, "cell": 2, "between_sites_of": "W", "barrier_eV": {"r²SCAN": 0.09, "PBEsol": 0.04, "RPBE": 0.03}, "end_over_start_eV": {"r²SCAN": 0.01, "PBEsol": -0.06, "RPBE": -0.08}, "substitution_energy_eV": {"r²SCAN": 0.5, "PBEsol": 0.6, "RPBE": 0.38}, "binding_to_the_vacancy_eV": {"r²SCAN": 0.88, "PBEsol": 0.78, "RPBE": 0.86}, "activation_over_the_host's_own_atom_eV": {"r²SCAN": -1.72, "PBEsol": -1.5, "RPBE": -1.43}, "barrier_of_the_host's_own_atom_eV": {"r²SCAN": 0.93, "PBEsol": 0.76, "RPBE": 0.6}, "vacancy's_formation_energy_with_no_guest_eV": {"r²SCAN": 1.03, "PBEsol": 1.45, "RPBE": 1.05}, "log10_of_the_hop's_rate_per_s": {"100 °C": {"r²SCAN": 11.7, "PBEsol": 12.3, "RPBE": 12.5, "spread": 0.8}, "400 °C": {"r²SCAN": 12.5, "PBEsol": 12.8, "RPBE": 12.9, "spread": 0.4}}, "in_r²SCAN": {"with_no_vacancy": {"distance_from_the_site_Å": 0.3, "neighbours": {"N": {"count": 2, "shortest_Å": 2.21, "mean_Å": 2.32}, "Si": {"count": 3, "shortest_Å": 2.47, "mean_Å": 2.55}, "W": {"count": 9, "shortest_Å": 2.77, "mean_Å": 3.08}}, "charge_e": 0.85, "volume_Å³": 3.0, "moment_μB": 0.0}, "at_the_start": {"neighbours": {"N": {"count": 1, "shortest_Å": 2.22, "mean_Å": 2.22}, "Si": {"count": 3, "shortest_Å": 2.48, "mean_Å": 2.61}, "W": {"count": 7, "shortest_Å": 2.85, "mean_Å": 3.06}}, "charge_e": 0.86, "volume_Å³": 3.3, "moment_μB": 0.0}, "at_the_top": {"neighbours": {"N": {"count": 1, "shortest_Å": 2.19, "mean_Å": 2.19}, "Si": {"count": 2, "shortest_Å": 2.46, "mean_Å": 2.51}, "W": {"count": 6, "shortest_Å": 2.84, "mean_Å": 2.99}}, "charge_e": 0.86, "volume_Å³": 3.3, "moment_μB": 0.0, "atoms_near": "N 1.07 0.85 1.71; Si -2.35 0.27 -0.68; Si 2.47 0.31 -0.57; W 1.73 -1.06 1.98; Si 1.14 -0.85 -2.47; W 0.58 2.63 1.04; W -0.70 0.66 2.82; W 1.12 -2.71 -0.64; W -1.17 -1.71 -2.19; N -1.54 -1.06 2.46; N 0.10 2.10 -2.40; W -2.09 2.29 0.88; W -1.11 0.68 -3.16; N 3.02 1.94 -0.19"}, "moving_most_across_the_top": "Si, 2.6 Å from the guest", "at_the_end": {"neighbours": {"N": {"count": 1, "shortest_Å": 1.98, "mean_Å": 1.98}, "Si": {"count": 2, "shortest_Å": 2.5, "mean_Å": 2.57}, "W": {"count": 6, "shortest_Å": 2.77, "mean_Å": 2.92}}, "charge_e": 0.85, "volume_Å³": 3.2, "moment_μB": 0.0}, "jump_Å": 1.68, "neighbours_left_behind": 6, "other_atoms_that_moved_over_1_Å": [], "band": [[0.0, 0.0], [0.1, 0.06], [0.2, 0.01], [0.2, -0.01], [0.3, -0.01], [0.8, 0.01], [1.2, -0.01], [1.6, -0.05], [1.7, -0.06]], "moved_with_spin": false, "rise_in_the_cell's_pressure_from_start_to_top_GPa": 0.06, "estimated_change_at_a_relaxed_volume_eV": {"barrier": 0.0}}}, {"hop": 4, "cell": 3, "between_sites_of": "W", "barrier_eV": {"r²SCAN": 0.28, "PBEsol": 0.3, "RPBE": 0.31}, "end_over_start_eV": {"r²SCAN": -2.07, "PBEsol": -2.14, "RPBE": -1.76}, "substitution_energy_eV": {"r²SCAN": 0.27, "PBEsol": 0.46, "RPBE": 0.27}, "binding_to_the_vacancy_eV": {"r²SCAN": 0.01, "PBEsol": -0.04, "RPBE": 0.02}, "activation_over_the_host's_own_atom_eV": {"r²SCAN": -1.92, "PBEsol": -1.91, "RPBE": -1.88}, "barrier_of_the_host's_own_atom_eV": {"r²SCAN": 2.19, "PBEsol": 2.25, "RPBE": 2.16}, "log10_of_the_hop's_rate_per_s": {"100 °C": {"r²SCAN": 9.1, "PBEsol": 8.9, "RPBE": 8.8, "spread": 0.3}, "400 °C": {"r²SCAN": 11.0, "PBEsol": 10.9, "RPBE": 10.9, "spread": 0.1}}, "in_r²SCAN": {"with_no_vacancy": {"distance_from_the_site_Å": 0.2, "neighbours": {"N": {"count": 2, "shortest_Å": 1.91, "mean_Å": 2.05}, "Si": {"count": 3, "shortest_Å": 2.56, "mean_Å": 2.64}, "W": {"count": 7, "shortest_Å": 2.73, "mean_Å": 2.96}}, "charge_e": 0.85, "volume_Å³": 2.9, "moment_μB": 0.0, "cell's_moment_μB": 0.5}, "at_the_start": {"neighbours": {"N": {"count": 2, "shortest_Å": 1.85, "mean_Å": 1.97}, "Si": {"count": 3, "shortest_Å": 2.41, "mean_Å": 2.51}, "W": {"count": 5, "shortest_Å": 2.8, "mean_Å": 2.9}}, "charge_e": 0.85, "volume_Å³": 2.8, "moment_μB": 0.0, "atoms_near": "N -0.41 0.17 1.79; N -0.86 -1.80 -0.62; Si 1.58 0.27 -1.81; Si 0.87 -2.11 -0.93; Si -2.00 -0.42 1.67; W 1.15 0.99 2.35; W -2.06 -0.54 -1.82; W -0.61 1.53 -2.30; N -2.84 0.02 0.19; W 2.94 0.40 0.36; W -0.67 2.99 0.36; Si 1.83 2.74 -0.16; N -2.16 -2.11 1.63; W -2.94 1.93 -0.41"}, "at_the_top": {"neighbours": {"N": {"count": 2, "shortest_Å": 1.82, "mean_Å": 1.93}, "Si": {"count": 3, "shortest_Å": 2.3, "mean_Å": 2.53}, "W": {"count": 2, "shortest_Å": 2.67, "mean_Å": 2.74}}, "charge_e": 0.86, "volume_Å³": 3.1, "moment_μB": 0.0, "atoms_near": "N -0.85 1.07 1.20; N -1.29 -1.09 -1.14; Si 0.35 -1.60 -1.61; Si 1.07 0.85 -2.26; W 0.77 1.79 1.82; Si -2.40 0.36 1.11; W 2.58 1.13 -0.17; N 2.58 -1.04 0.56; N -2.53 -1.33 1.10; N -3.28 0.74 -0.36; W -2.45 0.18 -2.33; N -0.13 -1.13 3.40"}, "moving_most_across_the_top": "the guest", "at_the_end": {"neighbours": {"N": {"count": 3, "shortest_Å": 2.07, "mean_Å": 2.2}, "Si": {"count": 2, "shortest_Å": 2.7, "mean_Å": 2.73}, "W": {"count": 5, "shortest_Å": 2.99, "mean_Å": 3.2}}, "charge_e": 0.9, "volume_Å³": 3.5, "moment_μB": 0.0}, "jump_Å": 2.73, "neighbours_left_behind": 7, "other_atoms_that_moved_over_1_Å": ["Si 2.1"], "band": [[0.0, 0.0], [0.2, 0.16], [0.1, 0.16], [0.2, 0.05], [1.0, 0.29], [1.9, -0.13], [2.6, -0.59], [2.7, -0.77], [2.7, -1.15], [2.6, -1.69], [2.7, -2.07]], "other_bands'_tops_eV": ["0.29"], "moved_with_spin": false, "rise_in_the_cell's_pressure_from_start_to_top_GPa": 0.12, "estimated_change_at_a_relaxed_volume_eV": {"barrier": 0.0}}, "notes_on_the_results": {"doubts": ["At the end, a host atom lies over 1 Å from its place in the hop of the host's own atom."]}}], "run_times": ["r²SCAN relaxations and elastic bands in our DFT code, for a hop into a vacancy, 4 runs (111 atoms): 34 to 45 s each on one H200.", "searches for lower electronic states, and single points in r²SCAN, PBEsol and RPBE, in our DFT code, 6 runs (111 to 112 atoms): 32 to 93 s each on one H200.", "a search for paths on the learned potential PET-MAD-S 1.6, 4 runs (111 atoms): 354 to 559 s each on 4 vCPUs (Intel Xeon).", "r²SCAN relaxations and elastic bands in our DFT code, for a hop into a vacancy, 4 runs (111 atoms): 35 to 82 s each on one H100.", "searches for lower electronic states, and single points in r²SCAN, PBEsol and RPBE, in our DFT code, 10 runs (111 to 112 atoms): 30 to 106 s each on one H100.", "r²SCAN relaxations in our DFT code, of a guest on the host's site, 4 runs (112 atoms): 146 to 205 s each on 8 vCPUs (AMD EPYC 9755).", "r²SCAN relaxation of an element's crystal in our DFT code, 2 runs (1 atoms): 8 to 9 s each on 8 vCPUs (AMD EPYC).", "PBEsol relaxation of an element's crystal in our DFT code, 2 runs (1 atoms): 7 s each on 8 vCPUs (AMD EPYC).", "RPBE relaxation of an element's crystal in our DFT code, 2 runs (1 atoms): 6 to 8 s each on 8 vCPUs (AMD EPYC)."]}